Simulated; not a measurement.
{"formula": "Na3PtF7", "space_group": "Cm", "property": "refractive index and optical absorption", "method": {"name": "r²SCAN by independent particles, moved to HSE06's gap, without excitons, local fields, phonons or spin–orbit coupling", "program": "dft", "known_error": "In our tests on 54 crystals with direct gaps over 1.2 eV, it missed the refractive index measured below the gap by 3% on average, while Abbe numbers were about a quarter too high, and absorption near the edge was often only half the measured."}, "notes": ["If p, d or f levels of Pt form a band edge, spin–orbit coupling mixes them, which can brighten a weak or forbidden transition, though not one that parity forbids, and can shrink the spread between polarisations.", "If this gap lies between the filled and the empty d levels of Pt, excitations within that shell can absorb light far below it.", "The onsets share the error of HSE06's gap. We have no test on such crystals, and in our tests on nine compounds of Pd, Pt or Ir without moments, none an oxide, fluoride or chloride, HSE06 missed the measured gap by 0.3 eV on average, either way.", "Coordinates of k are in the reciprocal axes of the conventional cell.", "The remaining notes are on the crystal's structure and ground state.", "In our tests on compounds of Rh, Ir, Pd, Pt or Au with oxygen or a halogen, the gap in r²SCAN was typically 30 to 50% narrower than HSE06's, which may itself be too wide."], "caution": "Some of these results are doubtful; see the notes after them.", "structure": {"cell": {"a": 7.714, "b": 7.561, "c": 5.893, "beta": 119.61}, "sites": [["Na", "2a", 0, 0, 0], ["Na", "4b", 0.0058, 0.2653, 0.5451], ["Pt", "2a", 0.5019, 0, 0.0439], ["F", "2a", 0.3503, 0, 0.229], ["F", "2a", 0.6584, 0, 0.8658], ["F", "2a", 0.9984, 0, 0.6384], ["F", "4b", 0.1462, 0.3024, 0.2741], ["F", "4b", 0.3574, 0.1934, 0.8089]], "relaxed_in": "r²SCAN", "starting_structure": "a calculated one from the Alexandria database"}, "values": {"refractive_index_at_long_wavelengths": 1.52, "electronic_permittivity": 2.3, "refractive_index_at_589_nm": 1.53, "refractive_index_at_589_nm_by_polarisation": {"perpendicular to the bc plane": 1.49, "along c": 1.54, "along b": 1.56}, "birefringence_at_long_wavelengths": 0.065, "birefringence_at_589_nm": 0.071, "abbe_number": 42, "onset_of_direct_absorption_at_1_per_μm_eV": 4.45, "onset_above_band_gap_eV": 0.1, "onset_of_direct_absorption_at_10_per_μm_eV": 7.02, "direct_absorption_at_589_nm_per_μm": 0, "efficiency_of_an_ideal_solar_cell_0.5_μm_thick_by_direct_absorption_percent": 0.0}, "ground_state": {"method": "r²SCAN", "program": "dft", "energy_above_hull_meV_per_atom": 59, "magnetic_order": "none"}, "notes_on_the_results": {"notes": ["Every transition is moved up by 1.59 eV, which makes the least direct gap 4.42 eV, as in HSE06. The band gap in HSE06 is 4.34 eV, and without phonons nothing is absorbed between the two.", "The transition across r²SCAN's least direct gap, at the zone-boundary point k = (1, 0, −0.5), is forbidden or nearly so: its Kane energy 2|p|²/m is under 0.01 eV. No transition at that point up to 3.0 eV higher has a mean Kane energy of 1 eV.", "Some polarisation reaches 1 per μm at 4.43 eV, and at 4.53 eV all of them do, a spread of 0.10 eV. The first polarisation lies at 8° from a and the last at 53° from c, 75° apart.", "Up to 11 eV, the mean ε₂, smoothed by 0.1 eV, has peaks of 0.39 at 5.1 eV, 3.6 at 8.0 eV and 6.3 at 8.9 eV.", "Spin–orbit coupling, which is left out, widens the least direct gap by 0.06 eV, and may move the onsets by as much."]}, "run_times": {"this_property": ["HSE06 single point with band energies (11 atoms, 60 k-points, bands at 4 k-points): 34 s on 16 vCPUs (Intel Xeon).", "r²SCAN single point with independent-particle optics (11 atoms, 100 k-points, 85 bands, k·p interpolation between the k-points): 37 s on 4 vCPUs (Intel Xeon).", "r²SCAN single point with independent-particle optics (11 atoms, 100 k-points, 1 k-point for the optics, 23 empty bands): 20 s on 4 vCPUs (Intel Xeon).", "Together these used 13 vCPU-minutes."]}}